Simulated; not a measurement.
{"material": "amorphous As₂₅Ge₇Sb₆Te₆₂", "nominal_atomic_percent": {"As": 25.0, "Ge": 7.0, "Sb": 6.0, "Te": 62.0}, "how_its_cells_were_made": "A learned potential (a NEP) cooled 6 melts of about 100 atoms (starting temperature 1200 K) at 0.7 K/ps, under 0.3 GPa, and another, PET-MAD, annealed them. VASP, in r²SCAN+rVV10 without spin, then relaxed each glass's atoms and volume at 0 K. The melts were cooled under a load, which was chosen to bring six trial glasses near their measured densities. So fast a quench leaves more disorder than a real glass has, and the composition may really crystallise or unmix.", "cell": "Number 2 of 6. One cell's values scatter about the glass's.", "atoms_in_the_cell": {"As": 26, "Ge": 7, "Sb": 6, "Te": 64}, "structure": {"method": "A learned potential's quench, last relaxed in r²SCAN+rVV10 by our DFT code.", "cubic_cell_side_angstrom": 15.025, "positions_angstrom": {"As": [[1.72, 10.62, 4.73], [4.11, 6.15, 3.99], [13.35, 11.19, 12.43], [5.65, 1.85, 8.61], [4.91, 12.14, 14.09], [12.3, 1.48, 3.26], [0.78, 6.85, 0.84], [4.64, 3.73, 12.52], [14.0, 5.12, 3.89], [13.56, 13.17, 10.99], [7.35, 14.72, 1.79], [4.66, 1.35, 0.39], [7.59, 2.74, 7.3], [11.23, 14.75, 12.29], [5.1, 0.04, 6.98], [2.28, 3.82, 9.15], [10.1, 0.83, 9.15], [5.02, 14.1, 1.27], [8.94, 3.02, 9.34], [12.86, 9.15, 11.13], [1.86, 14.19, 12.93], [4.0, 3.29, 7.45], [4.23, 11.19, 7.45], [8.19, 3.31, 1.12], [14.97, 7.4, 13.58], [2.46, 4.6, 5.05]], "Ge": [[10.74, 10.3, 1.83], [11.22, 10.15, 9.63], [3.96, 7.51, 13.68], [1.57, 14.8, 8.79], [10.1, 13.09, 4.07], [6.19, 4.96, 4.72], [12.75, 3.27, 4.97]], "Sb": [[0.12, 4.84, 12.79], [11.35, 4.51, 11.8], [7.5, 12.76, 9.54], [13.9, 13.41, 5.43], [1.08, 13.85, 1.72], [10.04, 7.29, 14.95]], "Te": [[5.36, 10.72, 11.85], [2.59, 7.17, 7.93], [14.96, 9.16, 9.52], [14.42, 2.9, 7.0], [2.02, 1.7, 10.69], [8.52, 9.63, 0.54], [7.29, 5.78, 0.54], [8.16, 13.76, 14.52], [6.75, 8.81, 3.89], [12.58, 7.4, 6.67], [4.02, 11.37, 3.62], [1.07, 3.93, 2.9], [6.93, 5.31, 7.2], [10.06, 8.3, 8.14], [10.43, 4.36, 5.6], [1.41, 12.64, 6.44], [4.36, 13.4, 8.98], [9.16, 10.62, 11.24], [1.13, 12.58, 10.71], [3.5, 5.07, 14.51], [4.74, 7.89, 5.84], [3.63, 9.44, 9.34], [2.18, 12.05, 14.43], [4.0, 5.3, 10.49], [1.94, 8.62, 12.47], [4.59, 14.29, 12.61], [8.91, 2.85, 13.6], [6.88, 10.78, 7.18], [9.88, 7.16, 12.19], [0.44, 6.19, 5.87], [7.33, 8.89, 9.16], [8.38, 14.35, 7.42], [8.07, 6.43, 3.42], [6.49, 2.38, 4.28], [3.82, 14.23, 3.63], [13.52, 1.62, 14.69], [10.46, 3.82, 2.26], [7.04, 4.94, 12.52], [13.75, 5.32, 10.43], [2.06, 1.34, 0.15], [10.77, 0.37, 5.14], [10.85, 4.5, 8.38], [14.86, 0.53, 3.89], [10.9, 11.62, 13.29], [14.79, 11.42, 3.15], [12.48, 9.25, 0.12], [13.9, 0.32, 7.87], [10.24, 11.1, 5.78], [13.45, 7.28, 2.02], [12.29, 1.73, 10.99], [4.53, 8.81, 0.83], [8.74, 0.0, 11.25], [11.42, 9.16, 4.12], [14.14, 13.82, 14.61], [1.89, 9.13, 1.64], [12.73, 4.62, 14.34], [7.58, 12.77, 3.53], [13.99, 9.74, 7.03], [11.52, 12.81, 1.93], [6.23, 8.04, 12.44], [10.62, 0.64, 14.76], [2.76, 1.22, 6.43], [12.07, 12.58, 8.91], [4.1, 2.31, 2.84]]}}, "density": {"method": "The volume that VASP's r²SCAN+rVV10 gave after the learned potential's quench.", "known_error": "It was about 4% under the measured density in 32 chalcogenide glasses and films.", "g_per_cm3": 5.56}, "thermal_conductivity": {"method": "Calculated by the harmonic theory of Allen and Feldman, in r²SCAN+rVV10 without spin, by our plane-wave PAW DFT code. That relaxed the cell's atoms again at its volume, to 0.003 eV/Å, and found its force constants by perturbation theory, at 300 eV and Γ. They were interpolated to 4×4×4 wavevectors, with the long-ranged forces of the Born charges. A mode's diffusivity sums its couplings to the others by the heat flux, and we gave that sum's delta function a Gaussian's standard deviation of 0.28 meV, which is four spacings of the lower half of the modes. The modes have Bose–Einstein statistics, and the structure is frozen at every temperature. Anharmonicity, the long free paths of sound waves, any electrons' heat and a film's interfaces are left out.", "known_error": "It usually reads low, and it failed its check on changes. For about 35 chalcogenide glasses and films at room temperature, it gave a median of about 0.75 of the measured value, and 0.6 to 1.15 for eight in ten. Most bulk selenides read about 0.7, as did Ge₂Sb₂Te₅, the best-measured film, while one laboratory's films and two Te-rich glasses mostly read high. It followed the changes among bulk Ge–Ga–Se glasses, but among like tellurides it did worse than assuming none. Other temperatures are unchecked, and many such glasses soften or crystallise below 600 K.", "cautions": ["Some of these results are doubtful; see the notes after them."], "at_300_k_w_per_m_k": 0.151, "along_x_y_and_z_at_300_k_w_per_m_k": [0.15, 0.138, 0.166], "by_temperature_w_per_m_k": {"100 K": 0.142, "150 K": 0.148, "200 K": 0.15, "250 K": 0.151, "300 K": 0.151, "400 K": 0.152, "500 K": 0.152, "600 K": 0.152}, "notes_on_the_results": {"cautions": ["In this cell, some interpolated modes away from Γ are imaginary, and are left out."]}}, "dielectric_response": {"method": "Perturbation theory in r²SCAN+rVV10 by our DFT code, on one shifted k-point, with the ions' part from the harmonic modes at Γ. One soft mode can dominate that part in a cell.", "known_error": "These weren't checked against measurements, and defect levels in a quenched cell's gap can inflate them. In 99 chalcogenide cells the electronic constant was a median 6% above that of a method in VASP, and the static one 9%. In this cell, the program warned that the k-points may be too few for this response.", "electronic_dielectric_constant": 23.2, "static_dielectric_constant": 51.6, "mean_born_charges_e": {"As": 0.93, "Ge": 2.29, "Sb": 3.91, "Te": -1.0}}, "run_times": ["r²SCAN+rVV10 relaxation, perturbation theory with a field and Allen–Feldman sums in our DFT code (103 atoms): 3,769 s on 16 vCPUs (AMD EPYC)."]}